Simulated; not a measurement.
{"formula": "PtGeSeS2", "space_group": "C2/m", "property": "spin–orbit splittings at the band edges", "method": {"name": "r²SCAN with spin–orbit coupling", "program": "dft", "known_error": "In our tests on 11 semiconductors with no atom heavier than tellurium, r²SCAN's split-off energies were typically 5% under the measured ones (in Carrier and Wei, arXiv:cond-mat/0403409), while its gaps are usually too narrow, and its spin splittings have had only one test against measurement (Sakano et al., arXiv:1205.3005)."}, "notes": ["The bands, and so the gap, were made self-consistent with spin–orbit coupling, with no atom moved.", "The crystal has an inversion, which with time reversal keeps every level twofold, so no band's spins are split.", "Coordinates of k are in the reciprocal axes of the conventional cell.", "The remaining notes are on the crystal's structure and ground state.", "The gap in r²SCAN+rVV10 is typically 20 to 30% too narrow, by our tests."], "structure": {"cell": {"a": 14.471, "b": 3.525, "c": 9.417, "beta": 109.75}, "sites": [["Pt", "4i", 0.1224, 0, 0.4894], ["Ge", "4i", 0.4201, 0, 0.1913], ["Se", "4i", 0.4051, 0, 0.6986], ["S", "4i", 0.1271, 0, 0.9644], ["S", "4i", 0.3278, 0, 0.3407]], "relaxed_in": "r²SCAN+rVV10", "starting_structure": "a calculated one from the Open Quantum Materials Database"}, "values": {"r²SCAN_gap_without_the_coupling_eV": 1.16, "r²SCAN_gap_with_the_coupling_eV": 1.11, "valence_top_at": "zone-boundary point k = (0, 0, 0.5)", "conduction_bottom_at": "zone-boundary point k = (0, 0, 0.5)", "valence_spin_splitting_meV": 0, "valence_spin_splitting_coefficient_α_eV_Å": 0, "conduction_spin_splitting_meV": 0, "conduction_spin_splitting_coefficient_α_eV_Å": 0}, "ground_state": {"method": "r²SCAN+rVV10", "program": "dft", "energy_above_hull_meV_per_atom": 78, "magnetic_order": "none"}, "notes_on_the_results": {"notes": ["Without the coupling, neither edge is a threefold level that lies clear of the other bands, so no split-off energy is given."]}, "run_times": {"this_property": ["r²SCAN single point, 2 runs (10 atoms): 10 s (60 k-points) and 18 s (180 k-points) on 4 vCPUs (AMD EPYC).", "r²SCAN single point with band energies (10 atoms, 60 k-points, bands at 87 k-points): 8 s on 16 vCPUs (AMD EPYC).", "r²SCAN single point with band energies (10 atoms, 60 k-points, bands at 5 k-points): 10 s on 4 vCPUs (AMD EPYC).", "r²SCAN+SOC single point with band energies (10 atoms, 60 k-points, with a search for the band edges over many further k-points): 15 s on 16 vCPUs (AMD EPYC).", "Together these used 8.7 vCPU-minutes."]}}